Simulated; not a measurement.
{"fragment": "MoOF4", "formula": "MoOF4", "covered_by": "O*, 12 in the cell, or 10.7 a nm²", "face": "Mo(110)", "about": "Part of a network of reactions for the thermal atomic layer deposition of Mo on itself. The slab was cut from the crystal at rev-vdW-DF2's lattice (a = 3.149 Å), and is 6.7 Å thick, with its lowest 50% of atoms held. In rev-vdW-DF2's tests of this slab with Cl, CO and an adatom, a finer k-mesh than the energies' moved an energy of adsorption by up to 0.03 eV (1.5%), a wider cell (where the site was the same) by 0.02 eV (0.8%), and more held layers by 0.02 eV (0.9%), where the percentages are of those energies' mean size. ", "method": "Plane-wave PAW DFT in our DFT code. rev-vdW-DF2 made the structures and vibrations, from starts that learned potentials proposed, and r²SCAN+rVV10, optB88-vdW and RPBE are single points on those structures. optB88-vdW is close kin to rev-vdW-DF2, so their agreement shows little. RPBE has no dispersion, so it binds large fragments too weakly, to the slab and to each other. A star marks what is adsorbed. Energies are electronic, with no zero-point energy unless they say so. PET-MAD ran with D3 dispersion. The slab is Mo64, with its lowest 32 atoms held, in a cell of 1.12 nm² by 25 Å, with a dipole correction. Its k-mesh is 2×2 shifted for structures and 3×3 for energies, which are extrapolated from a Gaussian smearing of 0.2 eV. Each energy had a search for lower electronic states. rev-vdW-DF2's also tested for a magnet, and the other methods have spin only where it found one. In a bond or a structure the slab's atoms are marked (s) and the layer's (l), and z is from the slab's highest atom under the layer alone. Atoms count as bonded within 1.22 times the sum of their covalent radii plus 0.1 Å, and hollows of different stacking aren't told apart. Wavenumbers are with the slab held still, so by the reduced mass the stretch of a bond to one of its atoms is too low, by up to about half where that atom is much the lighter. The layer is held still too, so the stretch of a heavy atom's bond to one of its light atoms can be several times too low. The layer's copies are spectators, and whatever the equation names is added to them. Every structure has that same count, which stay whole on the slab but are arranged anew, and its energy is taken against the layer alone, as its own search arranged it, which needn't be the lowest way. What is added can squeeze the spectators into the rest of a small cell, which can cost more than on a wide face at this coverage. Only a metal atom that is added, bare or in a complex, may bond to spectators, and not if one of its ligands is their like. Any other bond to one counts as another species, and so as another step. Whether such a layer would form, or last at a process's temperature, isn't tested here.", "the_layer_alone_in_rev-vdW-DF2": {"copies_by_their_bonds": {"O to 3 Mo": 11, "O to 4 Mo": 1}}, "known_errors": ["Against 9 binding energies of H, O and small molecules on Ru, Rh and Ir, derived from measurements, the mean absolute error was 0.33 eV (29% of the mean size) in rev-vdW-DF2, 0.49 (43%) in r²SCAN+rVV10, 0.33 (29%) in optB88-vdW and 0.29 (25%) in RPBE. In rev-vdW-DF2, all of them were too strong. RPBE's error is mostly that of NH₃ and two alkanes, which it binds too weakly or not at all. In rev-vdW-DF2, 7 differences between them of over 0.2 eV (0.61 on average) were 25% off, and 100% had the right sign. So rev-vdW-DF2 missed our pass mark (0.2 eV and 25%, with differences under 50% off and 85% right in sign). Trends between faces are barely tested. No measured case had a halogen, a precursor or a large ligand, or was on Mo or a compound.", "In all 26 whole reactions that were checked against tabulated enthalpies (of metal halides, carbonyls and RuO₄), all four methods put the way from the gaseous precursor to the film too far uphill, by a mean 1.6 to 1.9 eV a molecule (47% to 57% of the mean size). Their spread doesn't show this error, and how it's shared among the steps is unknown.", "That check is of clean faces. Among spectators only two values were checked, water's binding among O on Ru and CO's barrier to burning among O on Rh (with 0.44 of a layer, against the measured 0.5), and the mean absolute error was 0.18 eV (20% of the mean size) in rev-vdW-DF2, 0.33 (37%) in r²SCAN+rVV10, 0.18 (21%) in optB88-vdW and 0.27 (30%) in RPBE. These are too few for a pass.", "A lower arrangement may exist. A fragment that is no step's reactant has seldom had such a start.", "Of 161 random states and tops on covered faces, a search twice as long from another seed found one lower by over 0.1 eV for 29 (18%), by 1.12 eV at most, and only a higher one for 25. It found one for 1 of the 2 that had none.", "In 14 random cases with no spin in the narrower cells, VASP's r²SCAN+rVV10 gave the saddles' heights over their two ends within 0.008 eV of this program's on average (1.0% of their mean size), and 0.04 eV at worst."], "search": "The learned potential PET-MAD relaxed 56 starts, and then 48 changes to the lowest. The starts brought the free molecule down onto the layer or into a hole in it, or took its poses from the clean face, so a lower form may lie behind a barrier. Some were set aside, as it bonded to a spectator (14 starts); it broke up (1 start). Another learned potential relaxed the lowest again. DFT relaxed 6 of the proposed structures.", "reaction": "MoOF4(g) → MoOF4*", "its_energy_eV": {"covered": {"rev-vdW-DF2": -1.63, "r²SCAN+rVV10": -2.13, "optB88-vdW": -1.65, "signs": "differ, but only by RPBE's"}, "clean": {"rev-vdW-DF2": -3.61, "r²SCAN+rVV10": -4.19, "optB88-vdW": -3.7, "RPBE": -2.01}}, "rise_from_the_clean_face_eV": {"rev-vdW-DF2": 1.98, "r²SCAN+rVV10": 2.06, "optB88-vdW": 2.06, "signs": "agree"}, "entrance": "PET-MAD pressed the molecule through the layer onto the slab and lifted it off in several ways, and DFT relaxed only the highest point of the lowest one or two, with the height of its centre held and springs that keep its bonds from stretching far, which can raise it. A point whose layer then moved by over 0.8 Å is passed over, so the easiest way in may be lower. It lay 3.3 Å from the slab, and at 0.28 eV against the free molecule in rev-vdW-DF2. It was still 1.6 Å above the layer there, so that energy probably comes from bending the molecule or rearranging the layer, which weren't told apart. It may be a real cost of getting ready to bind, or may be the search's.", "in_rev-vdW-DF2": {"bonded": "Mo to 4 Mo; F to 1 Mo (×2); O to 3 Mo", "bonded_on_the_clean_face": "Mo to 4 Mo; F to 1 Mo (×3); O to 3 Mo", "bonds_to_the_slab_Å": {"Mo1–Mo(s)": [2.77, 2.94, 2.97, 3.29], "F3–Mo(s)": [2.27], "F4–Mo(s)": [2.11], "O6–Mo(s)": [2.06, 2.09, 2.19]}, "own_bonds_Å": {"Mo1–F2": 1.86, "Mo1–F3": 1.94, "Mo1–F4": 2.05, "Mo1–F5": 1.87, "Mo1–O6": 2.01}, "bader_charge_e": -1.32, "bader_charges_e": {"Mo1": 2.07, "F2": -0.53, "F3": -0.62, "F4": -0.66, "F5": -0.55, "O6": -1.03}, "work_function_eV": {"the_layer_alone": 5.94, "with_it": 6.49}, "wavenumbers_cm-1": "76 82 102 139 161 177 209 214 270 300 338 431 448 491 524 537 644 654", "to_the_nearest_spectators_Å": ["F3–O(l) 2.48", "F3–O(l) 2.48", "O6–O(l) 2.83"], "structure_Å": "Mo1 0.00 0.00 2.20; F2 -1.06 -1.06 3.30; F3 -1.47 1.26 2.37; F4 0.98 1.79 1.98; F5 1.59 -0.44 3.07; O6 0.18 -1.72 1.17; Mo(s) -2.05 1.66 0.22; Mo(s) -1.18 -0.89 -0.15; Mo(s) 0.76 1.70 -0.11; Mo(s) 1.53 -0.85 -0.17; Mo(s) -0.19 -3.47 -0.09; O(l) -3.55 0.72 1.13; O(l) -1.43 3.37 1.08; O(l) 1.13 -4.38 1.08"}, "doubts": ["Some of these results are doubtful; see the notes after them."], "notes_on_the_results": {"doubts": ["In rev-vdW-DF2 1 of 6 starts of MoOF4* didn't stay as they were. The lowest of those became MoOF3* + F*, 0.26 eV above the given state, which may be short-lived.", "On PET-MAD 55 of 112 starts of MoOF4* on the clean face broke up, so it may split as it lands. Its state is only the lowest that stayed whole."]}, "run_times": ["a search for a fragment's layers with the learned potential PET-MAD (89 atoms): 1,288 s on 16 vCPUs (AMD EPYC).", "anneals by molecular dynamics, and relaxations with a learned potential, and not DFT (76 atoms): 125 s on one shared H100.", "relaxations with a learned potential, and not DFT, 2 runs (76 to 82 atoms): 2 s each on one shared H100.", "rev-vdW-DF2 relaxation of a slab in our DFT code, 11 runs (76 to 82 atoms): 40 to 640 s each on 16 vCPUs (AMD EPYC, Intel Xeon).", "rev-vdW-DF2 single point on a slab in our DFT code, with a search for lower electronic states, 5 runs (76 to 82 atoms): 20 to 2,005 s each on 16 vCPUs (AMD EPYC, Intel Xeon).", "a search for a fragment's poses with the learned potential PET-MAD (70 atoms): 1,180 s on 16 vCPUs (AMD EPYC).", "a search for a fragment's poses among spectators with the learned potential PET-MAD (82 atoms): 900 s on 16 vCPUs (Intel Xeon).", "r²SCAN+rVV10 single point on a slab in our DFT code, with a search for lower electronic states, 3 runs (76 to 82 atoms): 150 to 797 s each on 16 vCPUs (AMD EPYC, Intel Xeon).", "optB88-vdW single point on a slab in our DFT code, with a search for lower electronic states, 3 runs (76 to 82 atoms): 68 to 75 s each on 16 vCPUs (AMD EPYC).", "RPBE single point on a slab in our DFT code, with a search for lower electronic states, 3 runs (76 to 82 atoms): 35 to 83 s each on 16 vCPUs (AMD EPYC, Intel Xeon).", "rev-vdW-DF2 force constants of an adsorbate by finite differences in our DFT code (82 atoms): 775 s on 16 vCPUs (Intel Xeon).", "rev-vdW-DF2 relaxation with a molecule's height held in our DFT code, with the learned potential PET-MAD choosing the steps (82 atoms): 148 s on 16 vCPUs (AMD EPYC)."]}